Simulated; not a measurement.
{"material": "amorphous Al₆₂Si₃₁Hf₇ oxide", "family": "amorphous high-κ oxides", "design": {"base": "Al", "second": "Si", "second_percent": 31, "third": "Hf", "third_percent": 7, "fourth": null, "fourth_percent": 0, "nitrogen": 0}, "nominal_atomic_percent": {"Al": 23.05, "Hf": 2.6, "O": 62.83, "Si": 11.52}, "method": "One cell of this glass, which learned potentials quenched from the melt and DFT then relaxed. One cell's values scatter about the glass's. Springs kept the hot anions from pairing. So fast a quench leaves more disorder than a real glass has, and the composition may really crystallise or unmix. VASP then calculated the cells in r²SCAN+rVV10 at one k-point, without spin. A cell counts as relaxed if no force is over 0.15 eV/Å. A learned potential proposes how the ions follow a strain or a field, and directions in which it slides are pinned. That can leave one cell's modulus a fifth too high. The moduli are Voigt's averages, an upper bound. Neighbours are counted within 1.32 times the cation's usual distance to its three nearest anions, and their means are over the cations. The mean bond length averages each kind of bond's median. The formation energy is from the elements' crystals and molecules, whose runs had their own cutoff and k-meshes, with no correction. The electrons' responses are plain r²SCAN's. The spectrum is of independent electrons on a finer mesh, with the empty bands raised by HSE06's shift. Tauc's line is fitted where α is 30,000 to 200,000 per cm, and no gap is given where it ends well below the cells' lowest transitions. The index is at 633 nm, from ε∞ in a finite field, with that spectrum's dispersion.", "check_against_measurements": {"summary": "Against measurements on dense films and bulk glasses of oxides and oxynitrides, this method's mean error, and its root-mean-square error in a change, were: density 1% low and 5% (45 cases); Young's modulus 18% low and 21% (29 cases); index 1% high and 3% (34 cases); dielectric constant κ 3% low and 37% (76 cases); Tauc gap 13% low and 23% (31 cases, and 1 with no value). Over amorphous materials of all sorts, they were 1% high and 2% for 50 bond lengths, and 1% high and 13% for 53 coordination numbers. No formation energy or thermal conductivity was compared.", "properties": {"density": {"bar": "met", "least_change_taken_as_resolved": "12%"}, "Young's modulus": {"bar": "missed, with an error in a change of 21% (23% among films), against a bar of 11% and 64% for predicting no change", "least_change_taken_as_resolved": "26%"}, "refractive index": {"bar": "missed, with an error in a change of 4.1% among films, against a bar of 3.5% and 19% for predicting no change", "least_change_taken_as_resolved": "7%"}, "dielectric constant κ": {"bar": "missed, with an error in a change of 37% (45% among films), against a bar of 15% and 90% for predicting no change", "least_change_taken_as_resolved": "57%"}, "Tauc gap": {"bar": "missed, with an error in a change of 23%, against a bar of 9% and 39% for predicting no change", "least_change_taken_as_resolved": "26%"}, "mean bond length": {"bar": "missed, with an error in a change of 2.7% among films, against a bar of 2% and 22% for predicting no change", "least_change_taken_as_resolved": "4%"}, "mean coordination number": {"bar": "missed, with an error in a change of 13% (15% among films), against a bar of 10% and 69% for predicting no change", "least_change_taken_as_resolved": "17%"}}}, "atoms_in_the_cell": {"Al": 24, "Hf": 2, "O": 64, "Si": 12}, "density_g_per_cm3": 3.255, "youngs_modulus_gpa": 102.4, "mean_coordination": 4.474, "mean_bond_length_angstrom": 1.79, "formation_energy_ev_per_atom": -3.11, "static_dielectric_constant": 7.674, "refractive_index": 1.636, "tauc_gap_ev": 6.022, "bulk_modulus_gpa": 55.413, "shear_modulus_gpa": 42.953, "electronic_dielectric_constant": 2.638, "hse06_gap_between_levels_at_gamma_ev": 5.451, "failures": [], "structure_from_the_learned_potential": {"cubic_cell_side_angstrom": 10.745, "positions_angstrom": {"Al": [[3.499, 10.172, 5.555], [2.345, 6.656, 6.691], [10.323, 6.003, 3.843], [8.086, 8.257, 9.104], [6.993, 2.495, 8.581], [1.737, 1.643, 8.768], [0.393, 1.554, 1.825], [4.804, 0.449, 1.625], [2.306, 10.016, 2.834], [1.219, 6.709, 1.739], [8.58, 4.441, 8.049], [1.42, 7.633, 9.619], [10.191, 1.908, 7.384], [5.289, 6.511, 4.911], [2.941, 9.507, 8.137], [4.461, 1.719, 7.387], [10.624, 9.224, 2.806], [7.296, 4.302, 0.044], [3.741, 8.585, 0.415], [8.6, 7.015, 1.34], [0.86, 1.619, 4.67], [6.095, 8.944, 6.861], [5.552, 10.315, 9.45], [2.507, 7.432, 4.156]], "Hf": [[6.608, 0.839, 4.644], [3.836, 2.316, 3.883]], "O": [[4.258, 1.01, 5.755], [6.736, 10.278, 6.011], [10.062, 4.659, 8.912], [9.245, 6.831, 5.04], [1.686, 5.099, 6.746], [6.467, 9.166, 2.301], [8.06, 4.957, 6.449], [7.555, 2.482, 10.454], [10.352, 1.965, 3.408], [5.037, 7.566, 0.846], [3.534, 3.217, 7.349], [10.669, 6.897, 10.086], [3.326, 4.407, 0.646], [7.107, 4.351, 9.024], [10.381, 9.224, 7.121], [5.733, 0.115, 0.281], [8.689, 2.609, 7.884], [1.469, 6.052, 3.453], [8.448, 7.172, 7.707], [8.16, 2.672, 2.212], [9.231, 9.562, 9.358], [9.682, 4.421, 3.717], [0.126, 0.762, 8.598], [4.912, 7.256, 3.398], [10.2, 6.706, 2.164], [1.269, 7.633, 5.604], [2.286, 7.463, 0.398], [3.098, 0.681, 8.25], [1.467, 8.335, 2.653], [5.687, 2.703, 4.548], [6.108, 5.039, 4.993], [3.455, 10.011, 1.502], [8.158, 0.222, 1.0], [8.847, 5.174, 0.456], [1.662, 2.742, 1.944], [10.467, 1.246, 5.87], [4.044, 4.179, 3.145], [5.739, 1.162, 8.55], [6.266, 2.888, 6.909], [8.021, 2.731, 4.851], [1.959, 9.96, 6.48], [4.363, 2.196, 1.748], [1.238, 9.373, 9.235], [0.815, 4.892, 0.535], [3.615, 6.682, 5.479], [2.056, 2.929, 5.148], [4.333, 9.239, 6.866], [2.443, 7.525, 8.182], [1.858, 2.599, 10.146], [5.918, 4.358, 1.058], [8.035, 0.118, 3.528], [7.233, 6.667, 2.352], [7.893, 7.551, 10.622], [2.26, 0.784, 3.877], [10.045, 1.963, 0.557], [0.709, 10.59, 2.012], [5.069, 0.502, 3.387], [6.573, 9.104, 8.558], [3.153, 9.135, 4.195], [6.585, 7.394, 5.959], [1.011, 2.781, 7.575], [4.008, 9.326, 9.571], [9.06, 8.845, 2.143], [0.063, 9.638, 4.486]], "Si": [[2.128, 3.584, 6.671], [7.863, 9.952, 2.215], [1.921, 3.614, 0.612], [9.043, 2.991, 3.554], [5.93, 7.59, 2.17], [10.242, 5.348, 10.328], [0.647, 9.145, 5.88], [8.48, 1.78, 0.844], [10.554, 9.896, 8.603], [8.139, 6.627, 6.213], [4.52, 3.871, 1.626], [6.697, 3.668, 5.519]]}}, "structure_relaxed_by_dft": {"cubic_cell_side_angstrom": 10.646, "positions_angstrom": {"Al": [[3.415, 10.158, 5.444], [2.294, 6.565, 6.58], [10.402, 5.957, 3.911], [7.948, 8.032, 9.047], [6.906, 2.584, 8.531], [1.638, 1.595, 8.687], [0.394, 1.46, 1.785], [4.786, 0.464, 1.612], [2.29, 9.879, 2.798], [1.308, 6.571, 1.69], [8.488, 4.613, 8.02], [1.416, 7.554, 9.513], [9.998, 1.9, 7.306], [5.265, 6.439, 4.837], [2.885, 9.433, 8.006], [4.42, 1.794, 7.32], [10.537, 8.909, 2.672], [7.227, 4.415, 0.077], [3.719, 8.534, 0.372], [8.517, 6.967, 1.418], [0.822, 1.529, 4.647], [6.013, 8.888, 6.777], [5.507, 10.232, 9.33], [2.688, 7.31, 4.015]], "Hf": [[6.555, 0.879, 4.649], [3.797, 2.312, 3.86]], "O": [[4.231, 1.063, 5.701], [6.747, 10.227, 6.028], [9.974, 4.619, 8.92], [9.222, 6.758, 5.046], [1.521, 5.055, 6.598], [6.353, 9.118, 2.322], [7.956, 4.828, 6.333], [7.451, 2.574, 10.382], [10.27, 1.911, 3.36], [5.016, 7.51, 0.795], [3.459, 3.274, 7.272], [10.587, 6.847, 10.1], [3.317, 4.377, 0.633], [7.006, 4.448, 8.968], [10.24, 9.041, 7.018], [5.709, 0.064, 0.276], [8.57, 2.694, 7.839], [1.589, 5.916, 3.382], [8.344, 6.805, 7.716], [8.089, 2.73, 2.221], [9.107, 9.323, 9.277], [9.699, 4.394, 3.741], [0.016, 0.721, 8.508], [4.729, 7.149, 3.326], [10.179, 6.806, 2.272], [1.265, 7.505, 5.447], [2.331, 7.355, 0.343], [3.023, 0.704, 8.127], [1.594, 8.192, 2.582], [5.647, 2.74, 4.502], [6.195, 5.05, 4.796], [3.429, 9.949, 1.46], [8.08, 0.299, 0.984], [8.826, 5.107, 0.625], [1.713, 2.612, 1.94], [10.299, 1.168, 5.82], [3.97, 4.186, 3.148], [5.68, 1.203, 8.491], [6.148, 2.936, 6.86], [7.986, 2.694, 4.832], [1.88, 9.854, 6.368], [4.408, 2.222, 1.725], [1.204, 9.289, 9.13], [0.843, 4.855, 0.647], [3.635, 6.554, 5.466], [1.989, 2.865, 5.09], [4.274, 9.21, 6.756], [2.392, 7.453, 8.054], [1.82, 2.59, 10.034], [5.884, 4.465, 1.12], [7.949, 0.142, 3.502], [7.147, 6.661, 2.454], [7.762, 7.261, 10.536], [2.242, 0.697, 3.907], [9.967, 2.009, 0.548], [0.688, 10.393, 1.955], [5.018, 0.525, 3.376], [6.497, 8.95, 8.476], [3.194, 9.04, 4.145], [6.548, 7.349, 5.889], [0.932, 2.741, 7.5], [3.958, 9.267, 9.433], [8.913, 8.775, 2.003], [0.004, 9.443, 4.345]], "Si": [[2.035, 3.557, 6.595], [7.759, 9.909, 2.177], [1.935, 3.546, 0.639], [9.01, 2.984, 3.546], [5.836, 7.543, 2.157], [10.167, 5.293, 10.334], [0.599, 8.993, 5.752], [8.395, 1.861, 0.843], [10.396, 9.744, 8.495], [8.044, 6.506, 6.112], [4.508, 3.896, 1.646], [6.697, 3.693, 5.477]]}}, "run_times": ["melt and quench on the learned potential PET-MAD-S 1.6 (with VASP's single points, to correct its pressure), 6 runs (97 to 102 atoms): 2,826 to 8,153 s each on 4 vCPUs (AMD EPYC, Intel Xeon).", "r²SCAN+rVV10 relaxation in VASP, 6 runs (97 to 102 atoms): 194 to 546 s each on 16 vCPUs (AMD EPYC, Intel Xeon).", "r²SCAN response to a field in VASP, 4 runs (97 to 102 atoms): 421 to 845 s each on 16 vCPUs (AMD EPYC, Intel Xeon).", "r²SCAN response to a field in VASP (again, by damped steps, as the Born charges had missed their sum rule) (97 atoms): 847 s on 16 vCPUs (AMD EPYC).", "r²SCAN+rVV10 force constants in VASP, 4 runs (97 to 102 atoms): 328 to 511 s each on 16 vCPUs (AMD EPYC).", "r²SCAN+rVV10 elastic constants in VASP, 6 runs (97 to 102 atoms): 535 to 1,375 s each on 16 vCPUs (AMD EPYC, Intel Xeon).", "HSE06 levels in VASP, 4 runs (97 to 102 atoms): 68 to 185 s each on 16 vCPUs (AMD EPYC, Intel Xeon).", "r²SCAN optical spectrum in VASP, 4 runs (97 to 102 atoms): 282 to 601 s each on 16 vCPUs (AMD EPYC, Intel Xeon)."]}